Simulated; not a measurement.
{"formula": "CsVO3", "space_group": "Pbcm", "property": "the band gap in LAK, TASK, mTASK or HLE17, semilocal stand-ins for a hybrid", "method": {"name": "a meta-GGA made for gaps, starting from the crystal as relaxed in r²SCAN", "program": "VASP 6.6.1", "settings": {"functional": "HLE17"}, "run_in": "HLE17", "in_general": "Each meta-GGA is self-consistent on the ground state's structure and magnetic order, without spin–orbit coupling. Against measured gaps, our mean signed errors for s–p semiconductors and for insulators over 4.5 eV were: TASK +0.1 and −0.5 eV, mTASK +0.4 and +0.5, LAK −0.2 and −2.4, HLE17 −0.3 and −1.7, and r²SCAN −0.6 and −2.5. All were low for oxides with empty d shells, and TASK averaged −0.7 in oxides and fluorides. VASP gives the levels, and our own scripts find the band edges. Any check in GPAW calls Libxc through a wrapper of our own for LAK and HLE17, and makes some of its PAW files afresh.", "caveats": ["HLE17's authors scaled its exchange and correlation empirically, partly to match semiconductors' measured band gaps, and this crystal may have been among those used."]}, "structure": {"cell": {"a": 5.458, "b": 12.305, "c": 5.783}, "sites": [["Cs", "4d", 0.0859, 0.0977, 0.25], ["V", "4d", 0.4494, 0.8279, 0.25], ["O", "4c", 0.4588, 0.25, 0], ["O", "4d", 0.1514, 0.8471, 0.25], ["O", "4d", 0.4102, 0.4451, 0.25]], "relaxed_in": "r²SCAN", "starting_structure": "a measured one from the Crystallography Open Database"}, "values": {"band_gap_in_HLE17_in_eV": 3.21, "excess_of_the_least_direct_gap_over_the_band_gap_in_HLE17_in_eV": 0.03}, "notes_on_the_results": {"notes": ["Band gap in HLE17, by VASP, on the structure that r²SCAN gave: 3.21 eV, indirect, from a point near k = (0.5, 0, 0.38) to the zone-boundary point k = (0.5, 0, 0). The least direct gap is 3.24 eV, at the zone-boundary point k = (0.5, 0, 0). Here k is in the reciprocal axes of the conventional cell.", "Band gap in r²SCAN itself, by our DFT code in the ground state: 3.49 eV, indirect, from a point near k = (0.5, 0, 0.36) to the zone-boundary point k = (0.5, 0, 0)."]}, "run_times": {"this_calculation": ["VASP, HLE17 ground state and band-edge search (20 atoms, 24 k-points): 18 min on 16 vCPUs (AMD EPYC)."]}}